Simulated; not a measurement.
{"formula": "C10H8ClCuN2S", "space_group": "P-1", "property": "band gap under pressure", "method": {"name": "r²SCAN+rVV10, from cells of slightly less and more volume with the shape and atoms relaxed, at 0 K", "program": "dft", "known_error": "In our tests of r²SCAN on nine mostly stiff crystals without moments, the gap's dE/d ln V was on average 1.0 eV from the measured one and its dE/dP 7 meV per GPa, though a soft crystal's error per GPa can be many times that."}, "notes": ["Its molecules, chains or layers are only weakly bound to one another, so the modulus, and any slope per GPa, is rough.", "The remaining notes are on the crystal's structure and ground state.", "r²SCAN binds monovalent Cu in halides too weakly against divalent Cu and the metal, by 0.3 to 0.5 eV for each Cu atom in our tests against measurement. So it makes the real CuCl, CuBr and CuI unstable, and halides with less Cu too stable.", "r²SCAN+rVV10 puts Cu's and Ag's filled d levels too high, so such a compound's gap is typically 0.6 to 1.1 eV too narrow, and can close."], "caution": "Some of these results are doubtful; see the notes after them.", "values": {"gap_slope_with_pressure_meV_per_GPa": 15.1, "gap_slope_with_log_volume_eV": -0.22, "least_direct_gap_slope_with_log_volume_eV": -0.53, "hydrostatic_bulk_modulus_GPa": 14.2}, "structure": {"cell": {"a": 7.583, "b": 8.58, "c": 9.324, "alpha": 70.62, "beta": 69.68, "gamma": 63.66}, "sites": [["N", "2i", 0.0454, 0.2314, 0.1683], ["N", "2i", 0.2124, 0.7221, 0.6021], ["H", "2i", 0.0952, 0.4651, 0.6188], ["H", "2i", 0.1803, 0.6166, 0.1715], ["H", "2i", 0.2748, 0.1931, 0.9696], ["H", "2i", 0.3607, 0.8841, 0.2203], ["H", "2i", 0.38, 0.43, 0.9667], ["H", "2i", 0.3534, 0.6642, 0.7781], ["H", "2i", 0.357, 0.1385, 0.6903], ["H", "2i", 0.3588, 0.2486, 0.4027], ["Cu", "2i", 0.0086, 0.9793, 0.8335], ["C", "2i", 0.0094, 0.5363, 0.7128], ["C", "2i", 0.0512, 0.6749, 0.7191], ["C", "2i", 0.1458, 0.5067, 0.1715], ["C", "2i", 0.1996, 0.7913, 0.4474], ["C", "2i", 0.197, 0.2734, 0.0576], ["C", "2i", 0.2524, 0.4071, 0.0564], ["C", "2i", 0.3658, 0.8339, 0.3424], ["C", "2i", 0.3663, 0.7111, 0.6536], ["C", "2i", 0.4774, 0.2409, 0.4469], ["C", "2i", 0.4776, 0.1796, 0.6066], ["S", "2i", 0.0117, 0.1703, 0.6058], ["Cl", "2i", 0.2673, 0.9031, 0.9519]], "relaxed_in": "r²SCAN+rVV10", "starting_structure": "a measured one from the Crystallography Open Database"}, "ground_state": {"method": "r²SCAN+rVV10", "program": "dft", "energy_above_hull_meV_per_atom": 254, "band_gap_eV": 1.34, "magnetic_order": "none"}, "notes_on_the_results": {"notes": ["With 2% less and more volume (steps of 0.02 in ln V), and the shape and atoms relaxed, the pressure changes by +0.31 and −0.26 GPa, which is a bulk modulus of 14.2 GPa. Each 1% of volume changes a by 0.14%, b by 0.37% and c by 0.05%, and the angles too.", "The r²SCAN+rVV10 gap changes by +3 meV when squeezed and by −6 meV when stretched, so dE/d ln V is −0.22 eV and dE/dP is 15.1 meV per GPa. The two sides differ, so that slope is rough.", "The least direct gap changes by +11 meV when squeezed and by −10 meV when stretched, so its dE/d ln V is −0.53 eV and its dE/dP is 37.2 meV per GPa.", "A slope of under 1 eV in the volume is within the method's error, so even its sign is unsure.", "The remaining notes are on the crystal's structure and ground state.", "Its volume ends 6% smaller than in the measured structure from which it began. The calculation leaves out thermal and zero-point expansion."]}, "run_times": {"this_property": ["r²SCAN+rVV10 relaxation in a fixed cell, 11 runs (46 atoms, 100 k-points): from 19 s (1 step) to 4.5 min (10 steps) on 16 vCPUs, summing to 16 min.", "r²SCAN+rVV10 single point with band energies, 3 runs (46 atoms, 3×3×3 k-mesh): from 16 s (bands at 54 k-points) to 18 s (bands at 53 k-points) on 16 vCPUs (AMD EPYC), summing to 51 s.", "Together these used 4.6 vCPU-hours."]}}